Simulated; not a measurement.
{"formula": "Ag3MnCl7", "space_group": "Cm", "property": "relaxed structure and formation energy", "method": {"name": "r²SCAN+U+rVV10 (U = 1.7 eV on Mn)", "program": "dft", "known_error": "On oxides and halides with a U in our tests, it missed measured formation enthalpies by 0.03 eV per atom and volumes by 2% on average. Its competing phases and elements may have used any of our builds. Put on one zero, their energies agreed within 0.13 meV per atom in nine of ten, but about one magnetic run in fifty ended in another state."}, "notes": ["A learned potential took the relaxation's first steps, and DFT finished it. No distortion of lower symmetry was looked for, except any that an order of spins or orbitals brings, so the crystal may be unstable against one.", "The hull is built from a list of measured and predicted phases of these elements, in the same method. Most of those were relaxed by a learned potential and then loosely by DFT, which in a few left the potential's cell as it was.", "The energies of the metals with a U, and of O₂, F₂ and Cl₂, each have a shift that is fitted to measured formation enthalpies.", "The states at the Fermi level are averaged over about 0.1 eV.", "A label such as Ag1 counts that element's sites, in the structure's order.", "The formation energy is relative to fcc Ag, Mn's fitted energy and Cl₂'s fitted energy.", "Our list of phases has no other structure of this formula, so none was compared.", "r²SCAN+U+rVV10 can choose the wrong magnetic order, or give one to a crystal that really has none."], "caution": "Some of these results are doubtful; see the notes after them.", "values": {"formation_energy_eV_per_atom": -0.756, "energy_above_hull_meV_per_atom": 91, "band_gap_eV": 0.0, "states_at_fermi_level_per_eV_per_atom": 0.43, "unenhanced_sommerfeld_coefficient_mJ_per_K2_per_mol_of_atoms": 1.02, "density_g_per_cm3": 3.9, "volume_Å3_per_atom": 24.23, "magnetic_order": "ferromagnetic", "kind_of_order_is_decided_in_this_method": false, "net_moment_μB_per_formula_unit": 3.01, "dimensions_of_bonding": 3, "is_polar": true, "nearest_neighbours_Å": {"Mn–Cl": 2.3, "Ag–Cl": 2.48}, "neighbours": {"Ag1": "6 Cl at 2.48 to 3.02 Å [distorted AgCl₆ trigonal prism]", "Ag2": "5 Cl at 2.55 to 2.62 Å and 1 Ag at 2.92 Å", "Mn": "6 Cl at 2.30 to 2.64 Å [MnCl₆ octahedron, uneven bonds, angles 87 to 96°]", "Cl1": "3 Ag (1 at 2.48 and 2 at 2.56 Å)", "Cl2 and Cl4": "1 Mn at 2.36 to 2.48 Å and 2 Ag at 2.60 to 2.63 Å", "Cl3": "3 Ag (2 at 2.62 and 1 at 2.85 Å) and 1 Mn at 2.64 Å", "Cl5": "1 Mn at 2.30 Å and 2 Ag at 2.55 and 3.02 Å"}, "shortest_distances_of_other_pairs_Å": {"Ag–Mn": 3.72}, "lowest_mixture_of_other_formulas": [{"formula": "Ag3Cl5", "space_group": "C2/m", "share_of_atoms": 0.727, "formation_energy_eV_per_atom": -0.551, "structure_is_by_analogy": true}, {"formula": "MnCl2", "space_group": "R-3m", "share_of_atoms": 0.273, "formation_energy_eV_per_atom": -1.635, "structure_is_from": "the Materials Project"}], "energy_above_that_mixture_meV_per_atom": 91}, "structure": {"cell": {"a": 11.899, "b": 7.206, "c": 7.649, "beta": 125.64}, "sites": [["Ag", "2a", 0, 0, 0], ["Ag", "4b", 0.0001, 0.2975, 0.4456], ["Mn", "2a", 0.5965, 0, -0.0368], ["Cl", "2a", 0.0905, 0, 0.3858], ["Cl", "2a", 0.4764, 0, 0.1412], ["Cl", "2a", 0.706, 0, 0.7467], ["Cl", "4b", -0.0568, 0.2683, 0.7258], ["Cl", "4b", 0.2415, 0.263, 0.1798]], "relaxed_in": "r²SCAN+U+rVV10 (U = 1.7 eV on Mn)", "before_relaxation": {"source": "a calculated one from the Alexandria database", "space_group": "Cm", "cell": {"a": 11.844, "b": 7.935, "c": 7.074, "beta": 118.02}, "sites": [["Ag", "2a", 0, 0, 0], ["Ag", "4b", 0.0359, 0.2566, 0.4725], ["Mn", "2a", 0.6529, 0, 0.0338], ["Cl", "2a", 0.1373, 0, 0.4055], ["Cl", "2a", 0.5325, 0, 0.2188], ["Cl", "2a", 0.746, 0, 0.812], ["Cl", "4b", 0.0072, 0.2906, 0.8098], ["Cl", "4b", 0.2812, 0.2966, 0.2386]]}}, "notes_on_the_results": {"notes": ["The crystal's relaxation moved far from the starting structure.", "Through its 6 Cl, Ag1 shares edges with 2 Mn, and corners with 8 Ag (Ag–Cl–Ag 106 to 138°) and 1 Mn. Through its 5 Cl, Ag2 shares edges with 1 Ag and 1 Mn, and corners with 5 Ag (Ag–Cl–Ag 106 to 138°) and 2 Mn. Through its 6 Cl, Mn shares edges with 4 Ag, and corners with 5 Ag.", "Occupations of the d shells' natural orbitals, out of 1 for each spin, with U = 1.7 eV on Mn: Mn, majority 1.00 × 3, 0.95, 0.71 and minority 0.22, 0.14, 0.06, 0.05 × 2.", "The electrons with a U may settle in several states, and this is the lowest that a search found in this cell.", "The crystal comes out as a metal with its U, which suits insulators: a U favours moments, and an order of charges or orbitals that would open a gap can be missed."]}, "run_times": {"relaxation_and_ground_state": ["The learned potential PET-OMat, first guess at the structure, which DFT may not use (11 atoms): 8 s on 4 vCPUs (Intel Xeon).", "r²SCAN+U+rVV10 single point, 8 runs (11 atoms, spin-polarised): from 11 s (24 k-points, light settings) to 33 s (36 k-points) on 4 vCPUs (AMD EPYC), summing to 2.8 min.", "r²SCAN+U+rVV10 single point, 22 runs (spin-polarised): from 11 s (11 atoms, 120 k-points, light settings) to 57 s (22 atoms, 196 k-points) on 16 vCPUs, summing to 7.2 min.", "r²SCAN+U+rVV10 search for the lowest filling of the orbitals, 2 runs (11 atoms, 12 k-points, spin-polarised, light settings): 23 to 27 s each on 4 vCPUs (AMD EPYC).", "r²SCAN+U+rVV10 relaxation, 2 runs (11 atoms, spin-polarised): 39 s (144 k-points, 4 steps) and 44 s (75 k-points, 14 steps) on 16 vCPUs.", "r²SCAN+U+rVV10 single point with band energies, 3 runs (11 atoms, 392 k-points, spin-polarised): from 56 s (bands at 39 k-points) to 84 s (bands at 258 k-points) on 16 vCPUs, summing to 3.3 min.", "Together these used 3.4 vCPU-hours."]}}